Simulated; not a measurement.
{"formula": "SrNi2Cu", "space_group": "R-3m", "property": "magnetic moments under pressure", "method": {"name": "r²SCAN, from cells of slightly less and more volume with the shape and atoms relaxed, at 0 K", "program": "dft", "known_error": "In our tests of r²SCAN on three strongly magnetic metals, the net moment's fall with pressure was within 12% of the measured one in two of them, but three times too small in YFe₂, and in 29 crystals whose d ln m/d ln V was 1 or more, another meta-GGA found no magnetic order in half, and typically differed by a factor of two in the rest."}, "caution": "The crystal's structure or ground state is in some doubt; see the notes after the results.", "values": {"log_moment_slope_with_log_volume": 7.48, "hydrostatic_bulk_modulus_GPa": 71.8}, "structure": {"cell": {"a": 4.101, "c": 15.304}, "sites": [["Sr", "3a", 0, 0, 0], ["Ni", "6c", 0, 0, 0.1823], ["Cu", "3b", 0, 0, 0.5]], "relaxed_in": "r²SCAN", "starting_structure": "a calculated one from the Alexandria database"}, "ground_state": {"method": "r²SCAN", "program": "dft", "energy_above_hull_meV_per_atom": 25, "magnetic_order": "ferromagnetic", "kind_of_order_is_decided_in_this_method": false}, "notes_on_the_results": {"notes": ["With 2% less and more volume (steps of 0.02 in ln V), and the shape and atoms relaxed, in the same magnetic order, the pressure changes by +1.49 and −1.38 GPa, which is a bulk modulus of 71.8 GPa. Each 1% of volume changes a by 0.24% and c by 0.52%.", "The integral of the spin density's size, which is 0.12 μB per atom, changes by −14.18% when squeezed and by +15.74% when stretched, so d ln m/d ln V is 7.48. The net moment changes by −0.038 and +0.043 μB per formula unit.", "The remaining notes are on the crystal's structure and ground state.", "Another structure of this formula, one from Alexandria in space group R3m, lies 10 meV per atom below the crystal.", "The magnetic order is undecided, since the lowest states are too close to rank with confidence. DFT often gives a metal weak moments that the real one lacks, so this one's may not be real."]}, "run_times": {"this_property": ["r²SCAN relaxation in a fixed cell, 5 runs (4 atoms, 3,584 k-points, spin-polarised): from 21 s (2 steps) to 37 s (3 steps) on 16 vCPUs (Intel Xeon), summing to 2.4 min."]}}